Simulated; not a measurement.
{"formula": "Li2WSiN4", "space_group": "I-4", "property": "electric field gradients and quadrupole couplings", "method": {"name": "r²SCAN", "program": "dft", "known_error": "In our tests on 74 crystals, 83 quadrupole couplings of various elements lay typically 10% from the measured ones, and within 25% four times in five, though small ones can be far off."}, "notes": ["The gradients are for atoms at rest. Vzz is the tensor's principal value of largest size. A coupling is the size of eQVzz/h, for the isotope's tabulated quadrupole moment Q (Stone, IAEA, INDC(NDS)-0833, 2021). A site's number counts its element's sites in the structure's order.", "Spin–orbit coupling is left out, which can move the gradients at and beside W. In our tests it moved some heavy elements' by next to nothing, and Bi's in Bi₂Se₃ by over half.", "We haven't compared a gradient at W with measurement, so the known error doesn't cover it.", "The remaining notes are on the crystal's structure and ground state.", "The gap in r²SCAN is typically 20 to 30% too narrow, by our tests."], "structure": {"cell": {"a": 4.662, "c": 8.383}, "sites": [["Li", "2a", 0, 0, 0], ["Li", "2c", 0, 0.5, 0.25], ["W", "2b", 0, 0, 0.5], ["Si", "2d", 0, 0.5, 0.75], ["N", "8g", 0.1887, 0.2638, 0.6286]], "relaxed_in": "r²SCAN", "starting_structure": "a calculated one from the Alexandria database"}, "values": {"sites": {"Li1": {"Vzz_1e21_V_per_m2": 0.081, "asymmetry": 0.0, "isotope": "7Li", "quadrupole_coupling_size_MHz": 0.078, "highest_NQR_line_MHz": 0.039}, "Li2": {"Vzz_1e21_V_per_m2": 0.137, "asymmetry": 0.0, "isotope": "7Li", "quadrupole_coupling_size_MHz": 0.133, "highest_NQR_line_MHz": 0.066}, "W": {"Vzz_1e21_V_per_m2": -11.7, "asymmetry": 0.0}, "Si": {"Vzz_1e21_V_per_m2": -0.43, "asymmetry": 0.0}, "N": {"Vzz_1e21_V_per_m2": 1.34, "asymmetry": 0.41, "Vzz_axis": "towards a neighbouring Si", "isotope": "14N", "quadrupole_coupling_size_MHz": 0.663, "highest_NQR_line_MHz": 0.566}}}, "ground_state": {"method": "r²SCAN", "program": "dft", "energy_above_hull_meV_per_atom": 29, "magnetic_order": "none"}, "notes_on_the_results": {"notes": ["By Löwdin's projections, N's p orbital along the axis of Vzz holds 1.42 electrons, and the two across it 1.51 each on average. These counts move charge from anions to cations, so they compare only between sites with like neighbours, and to about 0.03 electron. In our tests an imbalance of under 0.2 electron followed the gradient poorly."]}, "run_times": {"this_property": ["r²SCAN single point with electric field gradients (8 atoms, 432 k-points): 15 s on 4 vCPUs (Intel Xeon).", "r²SCAN single point (8 atoms, 432 k-points): 8 s on 4 vCPUs (AMD EPYC).", "Together these used 92 vCPU-seconds."]}}